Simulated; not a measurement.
{"formula": "ZnCoGeO4", "space_group": "Cmcm", "property": "magnetic ordering temperature, exchange couplings and magnons", "method": {"name": "r²SCAN+U (U = 2.3 eV on Co) fit to collinear orders' energies, with a classical Monte Carlo", "program": "The DFT code and UppASD 6.0.2", "known_error": "On oxides and fluorides with a U it was mostly too low, and came within a quarter of the measured ordering temperature for 7 of 9 in our first test but only 1 of 11 in a second, where it gave 0.1 to 2 times the measured one, and it was far too high for a ferromagnetic iodide."}, "notes": ["These values belong to the calculated collinear order, which may well not be the real one, and another order would have others.", "The couplings are from the energies of collinear orders, with the relaxed crystal held. 19 runs were made, in cells of up to 56 atoms. The k-meshes have 16 to 36 points.", "The model leaves out anisotropy, which can hold a collinear order against a small gain.", "The Curie–Weiss temperature is much rougher than an ordering temperature, and can have the wrong sign where couplings compete.", "A coupling's neighbours are the number of such pairs that an atom of its first site has, on average.", "With the same couplings, quantum spins S would have mean-field and Curie–Weiss temperatures (S + 1)/S times as large as these classical ones.", "With a U the couplings and magnons may still be too strong. Classical spins order too low, which can hide that in the temperature.", "The remaining notes are on the crystal's structure and ground state.", "In our tests on oxides, the gap in r²SCAN with a U missed measured ones by 0.5 eV on average, and was about as often too wide as too narrow.", "r²SCAN+U can choose the wrong magnetic order, or give one to a crystal that really has none."], "caution": "Some of these results are doubtful; see the notes after them.", "values": {"neel_temperature_K": null, "mean_field_temperature_K": null, "curie_weiss_temperature_K": -12, "model_keeps_the_order": false, "magnon_bandwidth_meV": null, "mean_spins_with_what_they_induce_μB": {"Co": 3.0}, "chief_couplings": [{"pair": "Co–Co", "distance_Å": 3.1, "neighbours": 2, "spins": "parallel", "J_meV": 2.17}, {"pair": "Co–Co", "distance_Å": 5.22, "neighbours": 2, "spins": "opposed", "J_meV": 0.13}, {"pair": "Co–Co", "distance_Å": 5.24, "neighbours": 2, "spins": "parallel", "J_meV": 0.05}, {"pair": "Co–Co", "distance_Å": 5.68, "neighbours": 2, "spins": "opposed", "J_meV": -1.29}, {"pair": "Co–Co", "distance_Å": 6.07, "neighbours": 4, "spins": "opposed", "J_meV": -0.59}, {"pair": "Co–Co", "distance_Å": 6.09, "neighbours": 4, "spins": "parallel", "J_meV": -0.57}, {"pair": "Co–Co", "distance_Å": 6.19, "neighbours": 2, "spins": "parallel", "J_meV": -0.19}, {"pair": "Co–Co", "distance_Å": 6.47, "neighbours": 4, "spins": "opposed", "J_meV": -0.06}]}, "structure": {"cell": {"a": 5.676, "b": 8.795, "c": 6.194}, "sites": [["Zn", "4c", 0, 0.337, 0.25], ["Co", "4a", 0, 0, 0], ["Ge", "4c", 0, 0.6507, 0.25], ["O", "8f", 0, 0.2338, 0.5213], ["O", "8g", 0.2361, 0.5158, 0.25]], "relaxed_in": "r²SCAN+U (U = 2.3 eV on Co)", "starting_structure": "a calculated one from the Alexandria database"}, "ground_state": {"method": "r²SCAN+U", "program": "dft", "energy_above_hull_meV_per_atom": 66, "magnetic_order": "antiferromagnetic"}, "notes_on_the_results": {"notes": ["They are fitted to E = −Σ J e·e over pairs of unit vectors, so a positive J favours parallel spins. There are 8 couplings, out to 6.5 Å, which take in those of longer bonds. The fit misses the energies by 0.01 meV per spin, where those energies span 9.5 meV per spin.", "All of one atom's couplings add up to: Co +6.71 meV. In such a sum each counts as positive where it favours this order. In the model, parallel spins lie 4.9 meV per spin above this order, with the structure held.", "Cooled in UppASD, the model ends in a spiral or canted state, 0.44 meV per spin below this order. That gain is 11.6% of the cooled state's energy. In that state the Co–Co pairs at 6.07 Å that are opposed in this order have a mean cosine of −0.34, and the Co–Co pairs at 6.09 Å that are parallel in this order have a mean cosine of −0.38.", "In a classical Monte Carlo (UppASD) the cooled state orders at 17 K, against 29 K in mean field. Since that state isn't the collinear order that was calculated, neither of its temperatures is given as a value.", "The remaining notes are on the crystal's structure and ground state.", "The crystal lies 66 meV per atom above another structure of this formula, one from OQMD in space group P4_122."]}, "run_times": {"this_property": ["r²SCAN+U single point, 19 runs (spin-polarised): from 9 s (28 atoms, 36 k-points) to 63 s (56 atoms, 20 k-points) on 16 vCPUs (Intel Xeon), summing to 11 min.", "UppASD, classical Heisenberg Monte Carlo temperature scan with the model's ground state (4 spins and 44 couplings per cell, supercells of some thousands of spins): 83 s on 16 vCPUs (AMD EPYC).", "Together these used 3.2 vCPU-hours."]}}